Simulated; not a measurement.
{"formula": "Na2CdUTe4", "space_group": "P2/m", "property": "magnetic ground state among collinear orders", "method": {"name": "r²SCAN+rVV10", "program": "dft", "known_error": "On compounds of Ce, Yb and the actinides in our tests, it told rightly whether a magnet has a net moment or is an antiferromagnet in 29 of 41, and gave moments to 30 of 43 that have no magnetic order. Its competing phases and elements may have used any of our builds. Put on one zero, their energies agreed within 0.13 meV per atom in nine of ten, but about one magnetic run in fifty ended in another state."}, "notes": ["The moments are spins alone, and a site's is that within a sphere whose radius is about 0.4 of its atom's shortest bond.", "A label such as Te1 counts that element's sites, in the structure's order.", "The values with spin–orbit coupling rest on a further run, with no atom moved and the spins started along c. All the others leave it out. A small change in an actinide's spin doesn't show that the coupling matters little.", "A partly filled 5f shell has several states in r²SCAN, and a calculation can end in one that is up to 0.1 eV per atom above the lowest, with another gap and another ranking of the magnetic orders.", "The moments on uranium are the spins alone, without the orbital moment, which opposes the spin and is usually as large or larger. The real moments on uranium, and their order, may be quite different, or they may vanish.", "With moments on an open 5f shell, the gap in r²SCAN+rVV10 was typically one to two thirds of HSE06's in our tests, both without spin–orbit coupling, which may narrow them."], "caution": "Some of these results are doubtful; see the notes after them.", "structure": {"cell": {"a": 7.542, "b": 4.415, "c": 7.871, "beta": 109.64}, "sites": [["Na", "1a", 0, 0, 0], ["Na", "1e", 0.5, 0.5, 0], ["Cd", "1f", 0, 0.5, 0.5], ["U", "1g", 0.5, 0, 0.5], ["Te", "2m", 0.239, 0, 0.7245], ["Te", "2n", 0.2586, 0.5, 0.2578]], "relaxed_in": "r²SCAN+rVV10", "starting_structure": "a calculated one from the Alexandria database"}, "values": {"magnetic_order": "antiferromagnetic", "kind_of_order_is_decided_in_this_method": true, "net_moment_μB_per_formula_unit": 0.0, "site_moments_μB": {"U": [2.17, -2.17], "Te1": [0.05, -0.05], "Te2": [0.05, -0.05, 0.0]}, "with_spin_orbit": {"sizes_of_spin_moments_μB": {"U": 2.03}}, "without_it_on_the_same_k_points": {"sizes_of_spin_moments_μB": {"U": 2.17}}, "list_of_orders": [{"order": "spins opposed in none of the U–U pairs at 4.39 Å, none at 7.57 Å and all at 7.89 Å", "energy_meV_per_magnetic_atom": -1.5}, {"order": "the ground state's order (spins opposed in half of the U–U pairs at 4.39 Å, half at 7.57 Å and none at 7.89 Å)", "energy_meV_per_magnetic_atom": -0.2}, {"order": "parallel spins", "energy_meV_per_magnetic_atom": 0}, {"order": "spins opposed in none of the U–U pairs at 4.39 Å, all at 7.57 Å and all at 7.89 Å", "energy_meV_per_magnetic_atom": 3.5}, {"order": "spins opposed in all of the U–U pairs at 4.39 Å, none at 7.57 Å and none at 7.89 Å", "energy_meV_per_magnetic_atom": 15.1}]}, "ground_state": {"method": "r²SCAN+rVV10", "program": "dft", "energy_above_hull_meV_per_atom": 48}, "notes_on_the_results": {"notes": ["By their coarse meshes of k-points, the list's energies can be several meV off.", "Spins are opposed in half of the U–U pairs at 4.41 Å. The spins form (110) layers 3.7 Å apart, two up and two down.", "This is the lowest state found from ten collinear starts. The list's distances and energies, per U, are from rougher runs with fewer k-points, on the structure relaxed from parallel spins. With the two compared states relaxed and with the full k-points, this state lies 6.0 meV per U below parallel spins. The order that is lowest in the list ends 4.8 meV per U above this one. The list leaves out further states, from +3.7 up. In the list, the states at −1.5, 0 and +3.5 are metals.", "In its magnetic order, a distortion strains the crystal by up to 0.5% and shifts atoms by up to 0.02 Å, which is averaged out in the structure that is given.", "The ground state's band edges weren't searched for again with spin–orbit coupling, so its gap with that may be too wide."]}}